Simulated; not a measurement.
{"formula": "Ta2PtSe6", "space_group": "C2/m", "property": "band gap", "method": {"name": "HSE06, without phonons or spin–orbit coupling", "program": "dft", "known_error": "In our tests HSE06 left no gap in two magnets that are measured to have one of about 1 eV or more."}, "notes": ["The calculation keeps the crystal's symmetry, so it could miss a gap that needs orbitals or charges to order, or atoms to pair.", "Spin–orbit coupling, which is left out, can open a gap in a partly filled 4d or 5d shell.", "An atomic sphere holds only a third to three quarters of a 4d or 5d ion's spin."], "caution": "The crystal's structure or ground state is in some doubt; see the notes after the results.", "values": {"band_gap_eV": 0.0, "sizes_of_the_largest_moments_within_atomic_spheres_μB": {"Ta": 0.22}}, "structure": {"cell": {"a": 13.836, "b": 3.563, "c": 8.514, "beta": 106.16}, "sites": [["Pt", "2a", 0, 0, 0], ["Ta", "4i", 0.3238, 0, 0.6402], ["Se", "4i", 0.1308, 0, 0.5491], ["Se", "4i", 0.1863, 0, 0.1403], ["Se", "4i", 0.4826, 0, 0.1968]], "relaxed_in": "r²SCAN+rVV10", "starting_structure": "a calculated one from the Alexandria database"}, "ground_state": {"method": "r²SCAN+rVV10", "program": "dft", "energy_above_hull_meV_per_atom": 66, "band_gap_eV": 0.0, "band_gap_with_spin_orbit_eV": 0.0, "magnetic_order": "antiferromagnetic"}, "notes_on_the_results": {"notes": ["The remaining notes are on the crystal's structure and ground state.", "The crystal lies 66 meV per atom above another structure of this formula, one built by analogy with a form of Ta₂PdSe₆, in space group C2/m too but with its atoms arranged differently.", "Only some starts reach its moments, and DFT often gives such a metal moments that the real one lacks, so this one's may not be real.", "In its magnetic order, a distortion strains the crystal by up to 0.3% and shifts atoms by up to 0.03 Å, which is averaged out in the structure that is given."]}, "run_times": {"this_property": ["HSE06 single point with band energies, 2 runs (18 atoms, 45 k-points, bands at 17 k-points, spin-polarised): 3.4 to 3.5 min each on 32 vCPUs.", "PBEsol+U single point, 4 runs (18 atoms, 8 k-points, spin-polarised): 16 to 26 s each on 4 vCPUs (AMD EPYC), summing to 79 s.", "PBEsol+U search for the lowest filling of the orbitals (18 atoms, 8 k-points, spin-polarised, light settings): 8.4 min on 4 vCPUs (AMD EPYC).", "PBEsol+U single point (18 atoms, 8 k-points, spin-polarised): 25 s on 4 vCPUs (AMD EPYC).", "Together these used 4.3 vCPU-hours."]}}